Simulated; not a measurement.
{"formula": "BiTiSe2", "space_group": "C2/c", "property": "band gap", "method": {"name": "HSE06, without phonons or spin–orbit coupling", "program": "dft", "known_error": "In our tests HSE06 left no gap in two magnets that are measured to have one of about 1 eV or more."}, "notes": ["The calculation keeps the crystal's symmetry, so it could miss a gap that needs orbitals or charges to order, or atoms to pair.", "The remaining notes are on the crystal's structure and ground state.", "Without a U, r²SCAN can turn an insulating sulfide or selenide with moments into a metal, as r²SCAN did GaV₄S₈ in our tests, though most such metals had no gap in HSE06 either."], "caution": "The crystal's structure or ground state is in some doubt; see the notes after the results.", "values": {"band_gap_eV": 0.0, "sizes_of_the_largest_moments_within_atomic_spheres_μB": {"Ti": 0.69}}, "structure": {"cell": {"a": 18.033, "b": 3.555, "c": 6.248, "beta": 96.6}, "sites": [["Bi", "4e", 0, 0.1638, 0.25], ["Ti", "4c", 0.25, 0.25, 0], ["Se", "8f", 0.1652, 0.2468, 0.3041]], "relaxed_in": "r²SCAN", "starting_structure": "a calculated one from the Alexandria database"}, "ground_state": {"method": "r²SCAN", "program": "dft", "energy_above_hull_meV_per_atom": 69, "band_gap_eV": 0.0, "band_gap_with_spin_orbit_eV": 0.0, "magnetic_order": "antiferromagnetic"}, "notes_on_the_results": {"notes": ["The remaining notes are on the crystal's structure and ground state.", "DFT often gives a metal weak moments that the real one lacks, so this one's may not be real.", "In its magnetic order, a distortion shifts atoms by up to 0.03 Å, which is averaged out in the structure that is given."]}, "run_times": {"this_property": ["HSE06 single point with band energies, 2 runs (16 atoms, 48 k-points, bands at 12 k-points, spin-polarised): 3.3 to 4.8 min each on 32 vCPUs (Intel Xeon).", "PBEsol+U single point, 6 runs (16 atoms, 12 k-points, spin-polarised): 14 to 33 s each on 4 vCPUs (Intel Xeon), summing to 2.4 min.", "PBEsol+U search for the lowest filling of the orbitals (16 atoms, 12 k-points, spin-polarised, light settings): 4.5 min on 4 vCPUs (Intel Xeon).", "Together these used 4.7 vCPU-hours."]}}